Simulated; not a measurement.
{"formula": "SnGe7Te8", "space_group": "R3m", "property": "point defect", "of": {"defect": "Ga on Ge's site", "site": ["Ge", "9b", 0.1672, 0.8328, 0.3267]}, "method": {"name": "HSE06 supercell at one k-point, with the atoms held where r²SCAN+rVV10 left them after a search in PBEsol, and corrected for its size, with r²SCAN+rVV10's changes of energy in a larger supercell of 128 atoms at four k-points", "program": "VASP 6.6.1, with our DFT code for the band gap and the permittivities, our DFT code for the step to the valence-band top, and pydefect 0.10.1 for the correction", "known_error": "Twenty donors' levels were 0.13 eV from measured ones on average, but the eight deeper than 0.1 eV were 0.3 off and the worst 1.2; those tests had no larger supercell. Any check of this hybrid's levels against measurement, here or in the notes, used r²SCAN's step from the supercell's highest filled level to the valence-band top. None was repeated with the hybrid's own step, which is used here. That step is calculated in our DFT code, and is taken to be the same in VASP. The hybrid's difference from r²SCAN was taken in the first supercell, in which the perfect crystal differs by 0.18 Å (root mean square) from the crystal's own cell. It is assumed to hold for the unmoved crystal too, which wasn't tested, so the levels' places in the gap are less sure."}, "notes": ["Only the nearest neighbours are listed, so longer bonds may be left out.", "A shallow level's depth isn't the hybrid's own, since the model takes its mass and permittivity from the study in r²SCAN.", "The remaining notes are on the crystal's structure and ground state.", "The ground state's two gaps alone don't show whether spin–orbit coupling has inverted the bands."], "caution": "The crystal's structure or ground state is in some doubt; see the notes after the results.", "structure": {"cell": {"a": 8.415, "c": 21.837}, "sites": [["Sn", "3a", 0, 0, 0], ["Ge", "3a", 0, 0, 0.4979], ["Ge", "9b", 0.1672, 0.8328, 0.3267], ["Ge", "9b", 0.1662, 0.8338, 0.8279], ["Te", "3a", 0, 0, 0.2611], ["Te", "3a", 0, 0, 0.7614], ["Te", "9b", 0.1619, 0.8381, 0.5923], ["Te", "9b", 0.1685, 0.8315, 0.0964]], "relaxed_in": "r²SCAN+rVV10", "starting_structure": "an ordered model of a disordered alloy, made by putting other elements into a structure from the Materials Project or the Crystallography Open Database and relaxing it with the learned potential PET-OMat"}, "values": {"host_band_gap_eV": 0.56, "stable_charges": [0, -1], "transition_levels": [{"charges": "0/-1", "above_valence_band_eV": 0.0, "below_conduction_band_eV": 0.56, "kind": "shallow acceptor"}]}, "ground_state": {"method": "r²SCAN+rVV10", "program": "our DFT code", "energy_above_hull_meV_per_atom": 30, "magnetic_order": "none"}, "notes_on_the_results": {"notes": ["Charges from +1 to −1 were calculated, in a supercell of 64 atoms whose images lie 12.1 Å apart. There, at one mean-value k-point, away from Γ, VASP relaxed eight defect structures with PBEsol, and then, with r²SCAN+rVV10, the best at each charge that the defect held. A relaxation stops, often at its first step in the second functional, once it is predicted to gain under 4 meV more in the first or 8 meV in the second, and that gain is counted. One that runs out of steps may have up to 50 meV left. The size correction (after Kumagai and Oba) uses a static permittivity of 34 to 93 by axis, from our DFT code's perturbation theory with r²SCAN. That functional gives this crystal a direct gap of only 0.38 eV, so the permittivity is a rough one, from a coarse k-mesh that avoids the points of high symmetry. Of three sites it is on the one that is lowest at a charge of −1, by 0.01 and 0.01 eV in PBEsol. Its other charges were started only there, and on another site its levels may differ.", "VASP then ran HSE06 on two of the defect's structures and on the perfect cell, with the atoms held. Those are the states that were stable in r²SCAN or might become so, and the hybrid hasn't tested any other charge. The valence-band top is the perfect cell's highest level, moved by HSE06's own step from its k-point to the true top, and the gap of 0.6 eV is HSE06's by our DFT code. These values leave out spin–orbit coupling, which narrows the ground state's gap by 0.02 eV. The step from the perfect cell's highest filled level to the valence-band top is 0.20 eV, by two HSE06 runs in our DFT code on r²SCAN+rVV10's structures: the perfect supercell at its one k-point, and the crystal's own cell on a k-mesh. Having only one k-point shifts that level, usually downwards through the exact exchange, and counting the step from it cancels that error.", "With r²SCAN+rVV10, VASP also relaxed the states that the first supercell counted, and that come within 1 eV of being stable, in a larger supercell, of 128 atoms whose images lie 16.8 Å apart, and corrected them likewise. That changed their energies by −0.02 eV at −1. Those relaxations had one k-point, and the energies are from a last single point on a shifted 2×2×2 mesh, which is four k-points. In the first supercell the perfect crystal's atoms relaxed by 0.18 Å (root mean square) from the structure that gives its band edges, and in the larger by only 0.02 Å. So the first move is taken to be an artefact of that cell's one k-point, and those changes include undoing it. The search for the defect's site and structures, and for the charges that it holds, was made in the first cell, so a lower site or state may have been missed, and the bond lengths that are given here are rough. HSE06 wasn't run in that cell, and its energies at those charges are given the same changes.", "As the Fermi level rises through the gap, the defect's charge goes from 0 to −1. (0/−1) is shallow: no deeper state of its hole was found, and a hydrogen-like model with a calculated band mass of 0.13 free-electron masses binds it by under 0.01 eV. No positive state was found to be stable in the gap.", "At a charge of −1, it has 6 Te at 2.89 to 3.25 Å, where Ge had 6 Te at 2.81 to 3.30 Å.", "The remaining notes are on the crystal's structure and ground state.", "In r²SCAN+rVV10, a gap as narrow as this crystal's is often half the real one, or less."]}, "run_times": {"this_property": ["Our DFT code, r²SCAN single point, 2 runs (16 atoms): 9 s (3×3×3 k-mesh) and 27 s (108 k-points) on 4 vCPUs (Intel Xeon 6975P-C).", "Our DFT code, r²SCAN single point with band energies, 4 runs (16 atoms): from 13 s (4×4×4 k-mesh, bands at 3 k-points) to 1.9 min (4×4×4 k-mesh, bands at 50 k-points) on 4 vCPUs, summing to 3.2 min.", "Our DFT code, HSE06 single point with band energies (16 atoms, 50 k-points, bands at 3 k-points): 4.4 min on 16 vCPUs (AMD EPYC).", "Our DFT code, r²SCAN DFPT permittivity and Born charges with their ground state (16 atoms, 25 k-points): 4.3 min on 16 vCPUs (AMD EPYC).", "Our DFT code, r²SCAN DFPT Γ-point phonons with their ground state (16 atoms, 25 k-points): 29 min on 16 vCPUs (AMD EPYC).", "pydefect, finite-size charge corrections, 10 runs: 2 to 4 s each on 4 vCPUs, summing to 23 s.", "Our DFT code, HSE06 single point of the perfect supercell for the step to the valence-band top (64 atoms, 1 k-point): 17 s on 16 vCPUs (Intel Xeon).", "Our DFT code, HSE06 single point with band edges for the step to the valence-band top (16 atoms, 64 k-points): 26 s on 16 vCPUs (Intel Xeon).", "Its runs, timed or not, include those on the perfect crystal, and the semilocal search for the defect's structures."]}}